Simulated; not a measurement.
{"formula": "CsRb2UO4", "space_group": "C2/m", "property": "magnetic ground state among collinear orders", "method": {"name": "r²SCAN+U (U = 1 eV on uranium)", "program": "dft", "known_error": "On oxides and halides of Ce and uranium we have tested it on only two measured magnets, which are too few to give its error."}, "notes": ["The moments are spins alone, and a site's is that within a sphere whose radius is about 0.4 of its atom's shortest bond.", "A label such as O2 counts that element's sites, in the structure's order.", "The values with spin–orbit coupling rest on a further run, with no atom moved and the spins started along c. All the others leave it out. A small change in an actinide's spin doesn't show that the coupling matters little.", "The moments on uranium are the spins alone, without the orbital moment, which opposes the spin and is usually as large or larger. The real moments on uranium, and their order, may be quite different, or they may vanish.", "In our tests on UO₂, CeO₂ and CeF₃, the gap in r²SCAN+U was about 1 to 3 eV too narrow (against the measured gaps in Chen and Kaltsoyannis, J. Phys. Chem. C 126, 11426, 2022; Lukens et al., Chemical Science, 2023; and Itoh et al., Journal of Luminescence, 2009).", "With spin–orbit coupling a gap in r²SCAN+U is usually too narrow, so it needn't be nearer the real one than the gap without."], "caution": "Some of these results are doubtful; see the notes after them.", "structure": {"cell": {"a": 12.917, "b": 3.637, "c": 7.285, "beta": 101.41}, "sites": [["Cs", "2a", 0, 0, 0], ["Rb", "4i", 0.2541, 0, 0.7323], ["U", "2d", 0, 0.5, 0.5], ["O", "4i", 0.0905, 0, 0.4168], ["O", "4i", 0.4027, 0, 0.2467]], "relaxed_in": "r²SCAN+U (U = 1 eV on uranium)", "starting_structure": "a calculated one from the Alexandria database"}, "values": {"magnetic_order": "antiferromagnetic", "kind_of_order_is_decided_in_this_method": true, "net_moment_μB_per_formula_unit": 0.0, "site_moments_μB": {"U": [0.85, -0.85], "O2": [0.04, -0.04]}, "with_spin_orbit": {"sizes_of_spin_moments_μB": {"U": 0.78}}, "without_it_on_the_same_k_points": {"sizes_of_spin_moments_μB": {"U": 0.85}}, "list_of_orders": [{"order": "the ground state's order (spins opposed in all of the U–U pairs at 3.64 Å, half at 6.71 Å and none at 7.28 Å)", "energy_meV_per_magnetic_atom": -3.0}, {"order": "spins opposed in all of the U–U pairs at 3.64 Å, half at 6.71 Å and half at 7.28 Å", "energy_meV_per_magnetic_atom": -2.9}, {"order": "spins opposed in half of the U–U pairs at 3.64 Å, 1/4 at 6.71 Å and all at 7.28 Å", "energy_meV_per_magnetic_atom": -1.5}, {"order": "spins opposed in half of the U–U pairs at 3.64 Å, 3/4 at 6.71 Å and half at 7.28 Å", "energy_meV_per_magnetic_atom": -1.5}, {"order": "parallel spins", "energy_meV_per_magnetic_atom": 0}]}, "ground_state": {"method": "r²SCAN+U", "program": "dft", "energy_above_hull_meV_per_atom": 0}, "notes_on_the_results": {"notes": ["By their coarse meshes of k-points, the list's energies can be several meV off.", "Spins are opposed in all of the U–U pairs at 3.64 Å. The spins form alternating (110) layers, 3.5 Å apart.", "This is the lowest state found from nine collinear starts. The list's distances and energies, per U, are from rougher runs with fewer k-points, on the structure relaxed from parallel spins. With the full k-points, and relaxed only where that promised a gain, this state lies 3.0 meV per U below parallel spins. Relaxing this order promised next to no gain, so its structure is the one to which the parallel start relaxed. The list leaves out further states, from −0.1 up.", "The electrons with a U may settle in several states, and this is the lowest that a search found in this cell."]}}